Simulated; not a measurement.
{"formula": "Ca3Ga2Sb4", "space_group": "C2/c", "property": "electric field gradients and quadrupole couplings", "method": {"name": "r²SCAN+rVV10", "program": "dft", "known_error": "In our tests on 74 crystals, 83 quadrupole couplings of various elements lay typically 10% from the measured ones, and within 25% four times in five, though small ones can be far off."}, "notes": ["The gradients are for atoms at rest. Vzz is the tensor's principal value of largest size. A coupling is the size of eQVzz/h, for the isotope's tabulated quadrupole moment Q (Stone, IAEA, INDC(NDS)-0833, 2021). A site's number counts its element's sites in the structure's order.", "Spin–orbit coupling is left out, which can move the gradients at and beside Sb. In our tests it moved some heavy elements' by next to nothing, and Bi's in Bi₂Se₃ by over half."], "caution": "Some of these results are doubtful; see the notes after them.", "structure": {"cell": {"a": 13.793, "b": 10.896, "c": 7.017, "beta": 92.96}, "sites": [["Ca", "4e", 0, 0.1046, 0.25], ["Ca", "8f", 0.1231, 0.3779, 0.9978], ["Ga", "8f", 0.2039, 0.1184, 0.5896], ["Sb", "8f", 0.1107, 0.3295, 0.4874], ["Sb", "8f", 0.1492, 0.0939, 0.9403]], "relaxed_in": "r²SCAN+rVV10", "starting_structure": "a guess, made by putting other elements into another crystal's structure, and relaxing or resizing it with learned potentials"}, "values": {"sites": {"Ca1": {"Vzz_1e21_V_per_m2": 0.56, "asymmetry": 0.84, "isotope": "43Ca", "quadrupole_coupling_size_MHz": 0.553, "highest_NQR_line_MHz": 0.11}, "Ca2": {"Vzz_1e21_V_per_m2": 1.66, "asymmetry": 0.18, "isotope": "43Ca", "quadrupole_coupling_size_MHz": 1.64, "highest_NQR_line_MHz": 0.35}, "Ga": {"Vzz_1e21_V_per_m2": 2.31, "asymmetry": 0.78, "isotope": "69Ga", "quadrupole_coupling_size_MHz": 9.54, "highest_NQR_line_MHz": 5.23}, "Sb1": {"Vzz_1e21_V_per_m2": -17.0, "asymmetry": 0.35, "Vzz_axis": "at 79° to its shortest bond (to Ga)", "isotope": "121Sb", "quadrupole_coupling_size_MHz": 223, "highest_NQR_line_MHz": 65.4}, "Sb2": {"Vzz_1e21_V_per_m2": -18.9, "asymmetry": 0.99, "isotope": "121Sb", "quadrupole_coupling_size_MHz": 248, "highest_NQR_line_MHz": 65.8}}}, "ground_state": {"method": "r²SCAN+rVV10", "program": "dft", "energy_above_hull_meV_per_atom": 50, "magnetic_order": "none"}, "notes_on_the_results": {"notes": ["By Löwdin's projections, Sb1's p orbital along the axis of Vzz holds 1.48 electrons, and the two across it 1.21 each on average; Sb2's p orbital along the axis of Vzz holds 1.48 electrons, and the two across it 1.19 each on average. These counts move charge from anions to cations, so they compare only between sites with like neighbours, and to about 0.03 electron. In our tests such counts followed large changes of a gradient, but not always those of about 10%.", "Where the asymmetry is near 1, Vzz's sign and axis say little.", "The remaining notes are on the crystal's structure and ground state.", "In r²SCAN+rVV10, a gap as narrow as this crystal's is often half the real one, or less."]}, "run_times": {"this_property": ["r²SCAN+rVV10 single point with electric field gradients (18 atoms, 90 k-points): 16 s on 16 vCPUs (AMD EPYC).", "r²SCAN+rVV10 single point (18 atoms, 90 k-points): 27 s on 16 vCPUs (AMD EPYC).", "Together these used 11 vCPU-minutes."]}}